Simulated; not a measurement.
{"formula": "NaMg4As3", "space_group": "R-3m", "property": "effective masses", "method": {"name": "r²SCAN without spin–orbit coupling or phonons, as the bare bands' conductivity masses, averaged over each edge's carriers at 300 K", "program": "The DFT code and BoltzTraP2 26.3.1", "known_error": "In our tests against HSE06 with spin–orbit coupling, r²SCAN's mean masses were 8% off for the electrons of 12 semiconductors and 13% off for the holes of nine, which were mostly too light."}, "notes": ["A carrier's mass is the harmonic mean over directions.", "The distance to the next band is the least at one k-point, among the states within 0.1 eV of the edge.", "Spin–orbit coupling splits a degenerate valence top, and can make the holes' density-of-states mass lighter.", "The remaining notes are on the crystal's structure and ground state.", "The gap in r²SCAN is typically 20 to 30% too narrow, by our tests."], "structure": {"cell": {"a": 4.381, "c": 33.428}, "sites": [["Na", "3a", 0, 0, 0], ["Mg", "6c", 0, 0, 0.1999], ["Mg", "6c", 0, 0, 0.4052], ["As", "3b", 0, 0, 0.5], ["As", "6c", 0, 0, 0.2764]], "relaxed_in": "r²SCAN", "starting_structure": "a calculated one, made by putting other elements into a structure from the Materials Project or the Crystallography Open Database and relaxing it with the learned potential PET-OMat"}, "values": {"electron_mass_mₑ": 0.25, "electron_masses_by_direction_mₑ": {"in the ab plane": 0.2, "along c": 0.51}, "electron_density_of_states_mass_mₑ": 0.31, "effective_density_of_conduction_states_at_300_K_per_cm3": 4.3e+18, "conduction_bottom_at": "Γ", "distance_to_the_next_conduction_band_eV": 0.85, "hole_mass_mₑ": 1.1, "hole_masses_by_direction_mₑ": {"in the ab plane": 0.81, "along c": 3.5}, "hole_density_of_states_mass_mₑ": 2.0, "effective_density_of_valence_states_at_300_K_per_cm3": 7.1e+19, "valence_top_at": "Γ", "distance_to_the_next_valence_band_eV": 0.0}, "ground_state": {"method": "r²SCAN", "program": "dft", "energy_above_hull_meV_per_atom": 24, "magnetic_order": "none"}, "notes_on_the_results": {"notes": ["Two bands meet at the valence top, to within 5 meV."]}, "run_times": {"this_property": ["r²SCAN single point with band energies (8 atoms, 64 k-points, bands at 48 k-points): 7 s on 4 vCPUs (Intel Xeon).", "r²SCAN single point with band energies, 5 runs (8 atoms, 64 k-points): from 7 s (bands at 320 k-points) to 19 s (bands at 187 k-points) on 16 vCPUs, summing to 64 s.", "BoltzTraP2, band interpolation and Boltzmann transport (8 atoms, 6 bands, 705 irreducible k-points): 36 s on 4 vCPUs (AMD EPYC).", "Together these used 20 vCPU-minutes."]}}